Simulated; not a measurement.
{"formula": "C17H12FNO", "space_group": "P-1", "property": "band gap", "method": {"name": "HSE06, without phonons or spin–orbit coupling, but for the values that name the coupling", "program": "dft", "known_error": ""}, "notes": ["HSE06's band edges were sought on its k-mesh, at points where the ground state's bands lie at or near their edges, and where its own levels pointed to a narrower gap. So a place that symmetry doesn't fix is usually taken from those bands, and is only rough.", "Coordinates of k are in the reciprocal axes of the conventional cell."], "values": {"band_gap_eV": 3.51, "gap_type": "indirect, but nearly direct", "valence_top_at": "zone-boundary point k = (0.5, 0, 0.5)", "conduction_bottom_at": "near k = (0.43, 0.39, 0.7)", "least_direct_gap_eV": 3.52, "least_direct_gap_at": "zone-boundary point k = (0.5, 0, 0.5)", "band_gap_with_spin_orbit_eV": 3.51}, "structure": {"cell": {"a": 5.072, "b": 10.165, "c": 12.456, "alpha": 72.63, "beta": 80.79, "gamma": 81.94}, "sites": [["C", "2i", 0.0512, 0.1421, 0.1379], ["C", "2i", 0.0523, 0.0598, 0.7003], ["C", "2i", 0.0834, 0.9789, 0.8141], ["C", "2i", 0.1114, 0.9862, 0.3605], ["C", "2i", 0.1569, 0.2714, 0.5372], ["C", "2i", 0.2101, 0.1829, 0.1992], ["C", "2i", 0.1907, 0.5039, 0.3181], ["C", "2i", 0.1943, 0.1801, 0.6531], ["C", "2i", 0.2177, 0.5829, 0.2055], ["C", "2i", 0.2389, 0.1041, 0.3114], ["C", "2i", 0.2494, 0.0209, 0.8764], ["C", "2i", 0.3412, 0.536, 0.8256], ["C", "2i", 0.3591, 0.2152, 0.7162], ["C", "2i", 0.3687, 0.6144, 0.713], ["C", "2i", 0.3848, 0.1362, 0.8285], ["C", "2i", 0.3981, 0.4051, 0.3595], ["C", "2i", 0.4507, 0.5613, 0.1361], ["H", "2i", 0.0256, 0.2021, 0.0515], ["H", "2i", 0.0093, 0.5184, 0.3734], ["H", "2i", 0.0596, 0.661, 0.1724], ["H", "2i", 0.1366, 0.9268, 0.4466], ["H", "2i", 0.1622, 0.5512, 0.8826], ["H", "2i", 0.2081, 0.6911, 0.6808], ["H", "2i", 0.2691, 0.959, 0.9629], ["H", "2i", 0.314, 0.2751, 0.162], ["H", "2i", 0.3655, 0.1365, 0.3592], ["H", "2i", 0.4666, 0.3067, 0.6802], ["H", "2i", 0.4374, 0.7103, 0.4961], ["H", "2i", 0.5129, 0.1671, 0.8765], ["O", "2i", 0.0642, 0.7006, 0.4979], ["N", "2i", 0.3831, 0.3225, 0.4731], ["F", "2i", 0.4763, 0.6396, 0.0265]], "relaxed_in": "r²SCAN+rVV10", "starting_structure": "a measured one from the Crystallography Open Database"}, "ground_state": {"method": "r²SCAN+rVV10", "program": "dft", "energy_above_hull_meV_per_atom": 211, "band_gap_eV": 2.86, "magnetic_order": "none"}, "notes_on_the_results": {"notes": ["At their nearest, the two edges' k-points lie 0.27 Å⁻¹ apart.", "Spin–orbit coupling doesn't change the gap in r²SCAN on this structure, and so is taken not to change HSE06's.", "The remaining notes are on the crystal's structure and ground state.", "Its volume ends 5% smaller than in the measured structure from which it began. The calculation leaves out thermal and zero-point expansion."]}, "run_times": {"this_property": ["HSE06 single point with band energies (64 atoms, 20 k-points, bands at 7 k-points): 30 s on 32 vCPUs (AMD EPYC).", "r²SCAN single point, 2 runs (64 atoms): 15 s (16 k-points) and 18 s (80 k-points) on 16 vCPUs.", "r²SCAN single point with band energies, 3 runs (64 atoms, 16 k-points): from 18 s (bands at 81 k-points) to 39 s (bands at 45 k-points) on 16 vCPUs, summing to 84 s.", "r²SCAN+SOC single point with band energies (64 atoms, 16 k-points, with a search for the band edges over many further k-points): 32 s on 16 vCPUs (Intel Xeon).", "Together these used 56 vCPU-minutes.", "Of these, the runs added for a study of the band edges with spin–orbit coupling (methods run: r²SCAN, r²SCAN+SOC) used 40 vCPU-minutes.", "A calculation may also rest on runs that weren't added for it."]}}